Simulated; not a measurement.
{"formula": "Ca3Bi2Te6", "space_group": "R-3m", "property": "spin–orbit splittings at the band edges", "method": {"name": "r²SCAN with spin–orbit coupling", "program": "dft", "known_error": "In our tests on 11 semiconductors with no atom heavier than tellurium, r²SCAN's split-off energies were typically 5% under the measured ones (in Carrier and Wei, arXiv:cond-mat/0403409), while its gaps are usually too narrow, and its spin splittings have had only one test against measurement (Sakano et al., arXiv:1205.3005)."}, "notes": ["The bands, and so the gap, were made self-consistent with spin–orbit coupling, with no atom moved.", "The crystal has an inversion, which with time reversal keeps every level twofold, so no band's spins are split.", "The remaining notes are on the crystal's structure and ground state.", "The ground state's two gaps alone don't show whether spin–orbit coupling has inverted the bands.", "Without spin–orbit coupling, the gap in r²SCAN+rVV10 of a compound of Pb, Bi or Po can be far wider than the real one, as it is in PbTe and Bi₂Te₃.", "With spin–orbit coupling a gap in r²SCAN+rVV10 is usually too narrow, unless the bands are inverted, so it needn't be nearer the real one than the gap without."], "caution": "Some of these results are doubtful; see the notes after them.", "values": {"r²SCAN_gap_without_the_coupling_eV": 1.17, "r²SCAN_gap_with_the_coupling_eV": 0.15, "valence_top_at": "Γ", "conduction_bottom_at": "Γ", "valence_spin_splitting_meV": 0, "valence_spin_splitting_coefficient_α_eV_Å": 0, "conduction_spin_splitting_meV": 0, "conduction_spin_splitting_coefficient_α_eV_Å": 0}, "structure": {"cell": {"a": 4.447, "c": 64.542}, "sites": [["Ca", "3a", 0, 0, 0], ["Ca", "6c", 0, 0, 0.2762], ["Bi", "6c", 0, 0, 0.4509], ["Te", "6c", 0, 0, 0.0858], ["Te", "6c", 0, 0, 0.1899], ["Te", "6c", 0, 0, 0.3619]], "relaxed_in": "r²SCAN+rVV10", "starting_structure": "a calculated one, made by putting other elements into a structure from the Materials Project or the Crystallography Open Database and relaxing it with the learned potential PET-OMat"}, "ground_state": {"method": "r²SCAN+rVV10", "program": "dft", "energy_above_hull_meV_per_atom": 15, "magnetic_order": "none"}, "notes_on_the_results": {"notes": ["In so narrow a gap the coupling may have inverted the bands, which this calculation doesn't check.", "Without the coupling, neither edge is a threefold level that lies clear of the other bands, so no split-off energy is given."]}, "run_times": {"this_property": ["r²SCAN single point, 2 runs (11 atoms): 4 s (25 k-points) and 20 s (169 k-points) on 4 vCPUs (AMD EPYC).", "r²SCAN single point with band energies, 2 runs (11 atoms, 25 k-points): 7 s (bands at 3 k-points) and 21 s (bands at 35 k-points) on 4 vCPUs (AMD EPYC).", "r²SCAN+SOC single point with band energies (11 atoms, 25 k-points, with a search for the band edges): 70 s on 16 vCPUs (AMD EPYC).", "Together these used 22 vCPU-minutes."]}}